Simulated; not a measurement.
{"formula": "Gd2SeCl4", "space_group": "C2/c", "property": "magnetic ordering temperature, exchange couplings and magnons", "method": {"name": "r²SCAN fit to collinear orders' energies, with a classical Monte Carlo", "program": "The DFT code and UppASD 6.0.2", "known_error": "Our tests had too few crystals with such spins to give its error."}, "notes": ["These values belong to the calculated collinear order, which may well not be the real one, and another order would have others.", "The couplings are from the energies of collinear orders, with the relaxed crystal held. 36 runs were made, in cells of up to 28 atoms. The k-meshes have 15 to 30 points.", "The model leaves out anisotropy, which can hold a collinear order against a small gain.", "The Curie–Weiss temperature is much rougher than an ordering temperature, and can have the wrong sign where couplings compete.", "A coupling's neighbours are the number of such pairs that an atom of its first site has, on average.", "With the same couplings, quantum spins S would have mean-field and Curie–Weiss temperatures (S + 1)/S times as large as these classical ones.", "The model leaves out the spins' dipolar energy, which matters where they order at a few kelvin.", "The remaining notes are on the crystal's structure and ground state.", "The gap of a halide in r²SCAN is typically 25 to 35% too narrow, by our tests.", "r²SCAN can choose the wrong magnetic order, or give one to a crystal that really has none."], "caution": "Some of these results are doubtful; see the notes after them.", "structure": {"cell": {"a": 15.639, "b": 6.415, "c": 7.042, "beta": 97.63}, "sites": [["Gd", "8f", 0.1129, 0.2095, 0.0824], ["Se", "4e", 0, 0.9298, 0.25], ["Cl", "8f", 0.092, 0.4082, 0.4155], ["Cl", "8f", 0.2198, 0.0772, 0.8235]], "relaxed_in": "r²SCAN", "starting_structure": "a calculated one from the Open Quantum Materials Database"}, "values": {"neel_temperature_K": null, "mean_field_temperature_K": null, "curie_weiss_temperature_K": -2.0, "model_keeps_the_order": false, "magnon_bandwidth_meV": null, "mean_spins_with_what_they_induce_μB": {"Gd": 7.0}, "chief_couplings": [{"pair": "Gd–Gd", "distance_Å": 4.43, "neighbours": 2, "spins": "parallel", "J_meV": 0.14}, {"pair": "Gd–Gd", "distance_Å": 4.47, "neighbours": 1, "spins": "opposed", "J_meV": -0.04}, {"pair": "Gd–Gd", "distance_Å": 4.5, "neighbours": 1, "spins": "opposed", "J_meV": 0.09}, {"pair": "Gd–Gd", "distance_Å": 4.62, "neighbours": 1, "spins": "opposed", "J_meV": 0.12}, {"pair": "Gd–Gd", "distance_Å": 5.13, "neighbours": 2, "spins": "parallel", "J_meV": -0.1}, {"pair": "Gd–Gd", "distance_Å": 5.16, "neighbours": 1, "spins": "opposed", "J_meV": 0.05}, {"pair": "Gd–Gd", "distance_Å": 5.48, "neighbours": 1, "spins": "opposed", "J_meV": -0.58}, {"pair": "Gd–Gd", "distance_Å": 5.62, "neighbours": 2, "spins": "opposed", "J_meV": -0.04}, {"pair": "Gd–Gd", "distance_Å": 6.42, "neighbours": 2, "spins": "parallel", "J_meV": 0.01}, {"pair": "Gd–Gd", "distance_Å": 6.82, "neighbours": 1, "spins": "opposed", "J_meV": 0.0}, {"pair": "Gd–Gd", "distance_Å": 7.04, "neighbours": 2, "spins": "parallel", "J_meV": -0.02}, {"pair": "Gd–Gd", "distance_Å": 7.48, "neighbours": 2, "spins": "opposed", "J_meV": 0.0}, {"pair": "Gd–Gd", "distance_Å": 7.73, "neighbours": 1, "spins": "opposed", "J_meV": -0.05}, {"pair": "Gd–Gd", "distance_Å": 7.84, "neighbours": 2, "spins": "opposed", "J_meV": -0.01}, {"pair": "Gd–Gd", "distance_Å": 8.15, "neighbours": 1, "spins": "opposed", "J_meV": 0.01}, {"pair": "Gd–Gd", "distance_Å": 8.15, "neighbours": 2, "spins": "parallel", "J_meV": 0.0}, {"pair": "Gd–Gd", "distance_Å": 8.44, "neighbours": 2, "spins": "opposed", "J_meV": -0.02}, {"pair": "Gd–Gd", "distance_Å": 8.45, "neighbours": 2, "spins": "parallel", "J_meV": 0.0}, {"pair": "Gd–Gd", "distance_Å": 9.0, "neighbours": 1, "spins": "opposed", "J_meV": -0.01}]}, "ground_state": {"method": "r²SCAN", "program": "dft", "energy_above_hull_meV_per_atom": 7, "magnetic_order": "antiferromagnetic", "kind_of_order_is_decided_in_this_method": false}, "notes_on_the_results": {"notes": ["They are fitted to E = −Σ J e·e over pairs of unit vectors, so a positive J favours parallel spins. There are 21 couplings, out to 9.0 Å, which take in those of longer bonds. Of the couplings, 2 are too small to tell from none, and taken as none. The fit has no separate term for 2 bonds within that reach, the shortest at 8.31 Å, so their couplings are either missing or taken in by others. The fit misses the energies by 0.00 meV per spin, where those energies span 0.90 meV per spin. One of the orders lies 0.17 meV per spin below the calculated order.", "All of one atom's couplings add up to: Gd +0.65 meV. In such a sum each counts as positive where it favours this order. In the model, parallel spins lie 0.58 meV per spin above this order, with the structure held.", "Cooled in UppASD, the model ends in a spiral or canted state, 0.18 meV per spin below this order. That gain is 35.3% of the cooled state's energy. In that state the Gd–Gd pairs at 4.62 Å that are opposed in this order have a mean cosine of +0.15, and the Gd–Gd pairs at 5.13 Å that are parallel in this order have a mean cosine of −0.99.", "In a classical Monte Carlo (UppASD) the cooled state orders at 1.3 K, against 3.9 K in mean field. Since that state isn't the collinear order that was calculated, neither of its temperatures is given as a value.", "The remaining notes are on the crystal's structure and ground state.", "The magnetic order is undecided, since the lowest states are too close to rank with confidence."]}, "run_times": {"this_property": ["r²SCAN single point, 4 runs (14 atoms, 30 k-points, spin-polarised): 30 to 38 s each on 4 vCPUs (Intel Xeon), summing to 2.3 min.", "r²SCAN single point, 32 runs (28 atoms, spin-polarised): from 12 s to 54 s (both of those: 18 k-points) on 16 vCPUs, summing to 14 min.", "UppASD, classical Heisenberg Monte Carlo temperature scan with the model's ground state (4 spins and 58 couplings per cell, supercells of some thousands of spins): 22 s on 16 vCPUs (Intel Xeon).", "Together these used 3.9 vCPU-hours."]}}